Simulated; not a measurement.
{"formula": "Ti3Ga", "space_group": "P6_3/mmc", "property": "core-level shift in X-ray photoemission", "of": {"line": "Ti 2p", "reference": "titanium, in space group 194"}, "method": {"name": "r²SCAN without spin–orbit coupling, with a core electron lifted to the Fermi level on one atom in a supercell of 48 atoms, and the valence electrons relaxed (ΔSCF). Our own script subtracts the reference crystal's result", "program": "VASP 6.6.1", "known_error": "In our tests on 43 lines of metals it missed the measured shifts by 0.3 eV on average, and Pd's and Pt's in intermetallics were about 0.6 too high."}, "notes": ["A positive shift is a higher binding energy than the reference's. The initial-state part is from the level's depth in the ground state, and the screening part is positive where the hole is screened less well than in the reference. Satellites, vibrations and surfaces are left out.", "The level's depth is from the crystal's own cell, and the screening part from two runs of the supercell with the same settings, with the hole and without. There the hole's atom is a species of its own, and the others may have softer PAW files.", "The reference was calculated at its measured structure."], "structure": {"cell": {"a": 5.683, "c": 4.62}, "sites": [["Ti", "6h", 0.8293, 0.6586, 0.25], ["Ga", "2c", "1/3", "2/3", 0.25]], "relaxed_in": "r²SCAN", "starting_structure": "a measured one from the Crystallography Open Database"}, "values": {"binding_energy_from_the_fermi_level_eV": 453.42, "binding_energy_shift_eV": -0.38, "initial_state_part_eV": -0.36, "screening_part_eV": -0.01, "counted_from": "the Fermi level", "reference_counted_from": "the Fermi level"}, "ground_state": {"method": "r²SCAN", "program": "our DFT code", "energy_above_hull_meV_per_atom": 0, "magnetic_order": "none"}, "run_times": {"this_property": ["VASP, r²SCAN ground state with its core levels, 2 runs: 37 s (2 atoms, 6,776 k-points) and 2.2 min (8 atoms, 891 k-points) on 16 vCPUs (AMD EPYC).", "VASP, r²SCAN ΔSCF core-level binding energy from a ground state and a core-hole run, 2 runs (4×4×4 k-mesh): 8.3 min (36 atoms) and 58 min (48 atoms) on 16 vCPUs (AMD EPYC).", "Together these used 18 vCPU-hours.", "Its runs, timed or not, include those on its reference."]}}